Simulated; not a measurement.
{"formula": "Rh3AgIn4", "space_group": "R-3m", "property": "orbital make-up of the electronic states", "method": {"name": "r²SCAN, with Löwdin's projections of the states", "program": "our DFT code", "known_error": "In our tests on 61 crystals, our DFT code and VASP agreed within 0.05 eV on a centre and 1 point on a share nine times in ten, but another choice of orbitals often changes a share by 10 to 60% of itself, and typically moves a centre by 0.1 eV, or by 0.3 for an early metal's d and 0.7 for a metal's p."}, "notes": ["Our DFT code projects the states on free atoms' orbitals, made orthogonal by Löwdin's method, and our own script averages over energy, so counts and shares are approximate.", "A shell's centre is the mean energy of the middle 80% of its filled states, over all its element's atoms, and its marks are the means around their 10% and 90% points. Its count includes its share of the bonds, so a formally empty shell has one too.", "Energies are from the Fermi level, and states are counted down to −12 eV, or −17 for In 5s and In 5p. A shell may have gaps between its marks, so its centre is a mean and needn't be a level. Weight in a distant band can pull a mark far out, and the centre too.", "Densities of states are of both spins, and are converged to about 5%, except beside narrow peaks and in dips. Those at the Fermi level are averaged over about 0.1 eV, so beside a steep edge they take in its tail.", "The rest of the states lies in shells that aren't named, such as most elements' outer s, or in no orbital, as between the atoms. Most metals' empty p shells aren't projected on, so their neighbours' counts and shares take in part of that weight.", "These states are calculated without spin–orbit coupling, which would split In 5p."], "structure": {"cell": {"a": 4.58, "c": 22.651}, "sites": [["Rh", "3a", 0, 0, 0], ["Rh", "6c", 0, 0, 0.2499], ["Ag", "3b", 0, 0, 0.5], ["In", "6c", 0, 0, 0.122], ["In", "6c", 0, 0, 0.372]], "relaxed_in": "r²SCAN", "starting_structure": "a calculated one from the Alexandria database"}, "values": {"filled_shells": {"Rh 4d": {"electrons_per_atom": 8.5, "centre_eV": -2.28, "lower_mark_eV": -4.2, "upper_mark_eV": -1.0}, "Ag 4d": {"electrons_per_atom": 9.7, "centre_eV": -5.74, "lower_mark_eV": -6.7, "upper_mark_eV": -4.3}, "In 5s": {"electrons_per_atom": 1.0, "centre_eV": -6.81, "lower_mark_eV": -9.1, "upper_mark_eV": -3.6}, "In 5p": {"electrons_per_atom": 2.1, "centre_eV": -4.01, "lower_mark_eV": -7.8, "upper_mark_eV": -1.0}}, "states_at_the_fermi_level_per_eV_per_atom": 0.32, "mean_states_per_eV_per_atom_in_ranges_from_the_fermi_level": {"−1.5 to 0 eV": 0.59, "−0.3 to 0 eV": 0.48, "0 to 0.3 eV": 0.32, "0 to 1.5 eV": 0.34}, "shares_at_the_fermi_level_percent": {"Rh 4d": 54, "In 5p": 31, "In 5s": 5, "Ag 4d": 2, "the rest": 8}, "states_at_the_fermi_level_per_eV_per_atom_of_its_element": {"Rh 4d": 0.46, "Ag 4d": 0.054, "In 5s": 0.034, "In 5p": 0.19}}, "ground_state": {"method": "r²SCAN", "program": "our DFT code", "energy_above_hull_meV_per_atom": 79, "magnetic_order": "none"}, "notes_on_the_results": {"notes": ["Within 1.5 eV of the Fermi level the density of states, per eV and atom and averaged over about 0.1 eV, is highest (1.71) at the lower end of that range. Within 1.5 eV of the Fermi level it is lowest (0.25) at the upper end of that range."]}, "run_times": {"this_property": ["Our DFT code, r²SCAN single point with density of states (8 atoms, 9×9×9 k-mesh, 17×17×17 k-mesh for the density of states): 30 s on 16 vCPUs (Intel Xeon)."]}}